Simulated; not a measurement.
{"formula": "Ca2(O2)F2", "space_group": "C2/m", "property": "band gap under pressure", "method": {"name": "r²SCAN, from cells of slightly less and more volume with the shape and atoms relaxed, at 0 K", "program": "dft", "known_error": "In our tests of r²SCAN on nine mostly stiff crystals without moments, the gap's dE/d ln V was on average 1.0 eV from the measured one and its dE/dP 7 meV per GPa, though a soft crystal's error per GPa can be many times that."}, "notes": ["The remaining notes are on the crystal's structure and ground state.", "The gap in r²SCAN is typically 20 to 30% too narrow, by our tests."], "caution": "Some of these results are doubtful; see the notes after them.", "structure": {"cell": {"a": 5.994, "b": 4.197, "c": 6.156, "beta": 93.66}, "sites": [["Ca", "4i", 0.1999, 0, 0.759], ["O", "4g", 0, 0.3235, 0], ["F", "4i", 0.189, 0, 0.3758]], "relaxed_in": "r²SCAN", "starting_structure": "a calculated one from the Open Quantum Materials Database"}, "values": {"gap_slope_with_pressure_meV_per_GPa": -1.7, "gap_slope_with_log_volume_eV": 0.15, "least_direct_gap_slope_with_log_volume_eV": -0.71, "hydrostatic_bulk_modulus_GPa": 90.6}, "ground_state": {"method": "r²SCAN", "program": "dft", "energy_above_hull_meV_per_atom": 27, "band_gap_eV": 3.34, "magnetic_order": "none"}, "notes_on_the_results": {"notes": ["With 2% less and more volume (steps of 0.02 in ln V), and the shape and atoms relaxed, the pressure changes by +1.88 and −1.74 GPa, which is a bulk modulus of 90.6 GPa. Each 1% of volume changes a by 0.49%, b by 0.23% and c by 0.29%, and the angles too.", "The r²SCAN gap changes by −4 meV when squeezed and by +2 meV when stretched, so dE/d ln V is 0.15 eV and dE/dP is −1.7 meV per GPa.", "The least direct gap changes by +13 meV when squeezed and by −15 meV when stretched, so its dE/d ln V is −0.71 eV and its dE/dP is 7.9 meV per GPa.", "A slope of under 1 eV in the volume is within the method's error, so even its sign is unsure.", "The remaining notes are on the crystal's structure and ground state.", "Another structure of this formula, one from OQMD in space group C2/m too but with its atoms arranged differently, lies 22 meV per atom below the crystal."]}, "run_times": {"this_property": ["r²SCAN relaxation in a fixed cell, 7 runs (6 atoms, 486 k-points): from 6 s to 10 s (both of those: 4 steps) on 16 vCPUs (AMD EPYC), summing to 55 s.", "r²SCAN single point with band energies, 3 runs (6 atoms, bands at 82 k-points): from 6 s (128 k-points) to 7 s (108 k-points) on 4 vCPUs (AMD EPYC), summing to 20 s.", "Together these used 16 vCPU-minutes."]}}